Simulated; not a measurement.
{"formula": "K2PbGeO4", "space_group": "Pmn2_1", "property": "refractive index and optical absorption", "method": {"name": "r²SCAN by independent particles, moved to HSE06's gap, without excitons, local fields, phonons or spin–orbit coupling", "program": "dft", "known_error": "In our tests on 54 crystals with direct gaps over 1.2 eV, it missed the refractive index measured below the gap by 3% on average, while Abbe numbers were about a quarter too high, and absorption near the edge was often only half the measured."}, "notes": ["If p, d or f levels of Pb form a band edge, spin–orbit coupling mixes them, which can shrink the spread between polarisations.", "The onsets share the error of HSE06's gap. In our tests on 56 compounds of Tl, Pb or Bi, HSE06 without spin–orbit coupling missed the measured gap by 0.5 eV on average, and was usually too wide.", "Coordinates of k are in the reciprocal axes of the conventional cell.", "The remaining notes are on the crystal's structure and ground state.", "The gap in r²SCAN is typically 20 to 30% too narrow, by our tests.", "With spin–orbit coupling a gap in r²SCAN is usually too narrow, so it needn't be nearer the real one than the gap without."], "caution": "Some of these results are doubtful; see the notes after them.", "values": {"refractive_index_at_long_wavelengths": 1.82, "electronic_permittivity": 3.32, "refractive_index_at_589_nm": 1.87, "refractive_index_at_589_nm_by_polarisation": {"along a": 1.91, "along b": 1.84, "along c": 1.86}, "birefringence_at_long_wavelengths": 0.054, "birefringence_at_589_nm": 0.069, "abbe_number": 23, "onset_of_direct_absorption_at_1_per_μm_eV": 4.42, "onset_above_band_gap_eV": 0.01, "onset_of_direct_absorption_at_10_per_μm_eV": 4.62, "direct_absorption_at_589_nm_per_μm": 0, "efficiency_of_an_ideal_solar_cell_0.5_μm_thick_by_direct_absorption_percent": 0.0}, "structure": {"cell": {"a": 8.015, "b": 6.603, "c": 5.605}, "sites": [["K", "4b", 0.2408, 0.1852, 0], ["Pb", "2a", 0, 0.7091, 0.0036], ["Ge", "2a", 0, 0.3521, 0.5261], ["O", "2a", 0, 0.4152, 0.8376], ["O", "2a", 0, 0.5879, 0.3701], ["O", "4b", 0.1843, 0.216, 0.4763]], "relaxed_in": "r²SCAN", "starting_structure": "a calculated one from the Alexandria database"}, "ground_state": {"method": "r²SCAN", "program": "dft", "energy_above_hull_meV_per_atom": 31, "magnetic_order": "none"}, "notes_on_the_results": {"notes": ["Every transition is moved up by 0.73 eV, which makes the least direct gap 4.41 eV, as in HSE06. That is also its band gap.", "The transition across r²SCAN's least direct gap, at a point near k = (0.48, 0.49, 0.01), is allowed: its Kane energy 2|p|²/m is 1.87 eV, as a mean over polarisations (3.8 along a, 1.8 along b and 0.01 along c). Several states lie at each end, and the Kane energy is summed over those at one end.", "Some polarisation reaches 1 per μm at 4.41 eV, and at 4.58 eV all of them do, a spread of 0.17 eV. By axis, it is first reached at 4.41 eV along a, 4.41 eV along b and 4.58 eV along c.", "Up to 11 eV, the mean ε₂, smoothed by 0.1 eV, has peaks of 2.0 at 4.8 eV, 5.3 at 6.1 eV and 2.4 at 9.3 eV.", "Spin–orbit coupling, which is left out, narrows the least direct gap by 0.21 eV, and may move the onsets by as much."]}, "run_times": {"this_property": ["HSE06 single point with band energies (16 atoms, 24 k-points, bands at 7 k-points): 41 s on 16 vCPUs (Intel Xeon).", "r²SCAN single point with independent-particle optics (16 atoms, 72 k-points, 36-point k-mesh for the optics, 129 bands, k·p interpolation between the k-points): 93 s on 4 vCPUs (Intel Xeon).", "r²SCAN single point with independent-particle optics (16 atoms, 72 k-points, 1 k-point for the optics, 32 empty bands): 66 s on 4 vCPUs (Intel Xeon).", "Together these used 22 vCPU-minutes."]}}